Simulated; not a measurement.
{"formula": "La2IrPd", "space_group": "P2_1/m", "property": "orbital make-up of the electronic states", "method": {"name": "r²SCAN, with Löwdin's projections of the states", "program": "our DFT code", "known_error": "In our tests on 61 crystals, our DFT code and VASP agreed within 0.05 eV on a centre and 1 point on a share nine times in ten, but another choice of orbitals often changes a share by 10 to 60% of itself, and typically moves a centre by 0.1 eV, or by 0.3 for an early metal's d and 0.7 for a metal's p."}, "notes": ["Our DFT code projects the states on free atoms' orbitals, made orthogonal by Löwdin's method, and our own script averages over energy, so counts and shares are approximate.", "A shell's centre is the mean energy of the middle 80% of its filled states, over all its element's atoms, and its marks are the means around their 10% and 90% points. Its count includes its share of the bonds, so a formally empty shell has one too.", "Energies are from the Fermi level, and states are counted down to −12 eV, or −17 for La 5d. A shell may have gaps between its marks, so its centre is a mean and needn't be a level. Weight in a distant band can pull a mark far out, and the centre too.", "Densities of states are of both spins, and are converged to about 5%, except beside narrow peaks and in dips. Those at the Fermi level are averaged over about 0.1 eV, so beside a steep edge they take in its tail.", "The rest of the states lies in shells that aren't named, such as most elements' outer s, or in no orbital, as between the atoms. Most metals' empty p shells aren't projected on, so their neighbours' counts and shares take in part of that weight.", "The d shell of La is wide enough to take in part of the neighbours' states, so its weight in the filled states and at the Fermi level can be too high.", "The f shell of La is empty in the free atom, so its count is mixed in from other states, and its weight in the filled states and at the Fermi level depends much on the projection.", "These states are calculated without spin–orbit coupling, which would split Ir 5d."], "values": {"filled_shells": {"La 5d": {"electrons_per_atom": 2.1, "centre_eV": -2.47, "lower_mark_eV": -4.2, "upper_mark_eV": -0.5}, "La 4f": {"electrons_per_atom": 0.2, "centre_eV": -2.12, "lower_mark_eV": -3.6, "upper_mark_eV": -0.5}, "Ir 5d": {"electrons_per_atom": 8.1, "centre_eV": -2.36, "lower_mark_eV": -3.7, "upper_mark_eV": -1.6}, "Pd 4d": {"electrons_per_atom": 9.2, "centre_eV": -3.3, "lower_mark_eV": -4.0, "upper_mark_eV": -2.0}}, "states_at_the_fermi_level_per_eV_per_atom": 0.54, "mean_states_per_eV_per_atom_in_ranges_from_the_fermi_level": {"−1.5 to 0 eV": 0.43, "−0.3 to 0 eV": 0.47, "0 to 0.3 eV": 0.66, "0 to 1.5 eV": 0.82}, "shares_at_the_fermi_level_percent": {"La 5d": 60, "Ir 5d": 8, "La 4f": 6, "Pd 4d": 4, "the rest": 23}, "states_at_the_fermi_level_per_eV_per_atom_of_its_element": {"La 5d": 0.65, "La 4f": 0.061, "Ir 5d": 0.16, "Pd 4d": 0.083}}, "structure": {"cell": {"a": 6.044, "b": 4.341, "c": 8.026, "beta": 109.88}, "sites": [["La", "2e", 0.2232, 0.25, 0.4411], ["La", "2e", 0.2309, 0.25, 0.9228], ["Ir", "2e", 0.6809, 0.25, 0.2917], ["Pd", "2e", 0.6758, 0.25, 0.7942]], "relaxed_in": "r²SCAN", "starting_structure": "a calculated one from the Open Quantum Materials Database"}, "ground_state": {"method": "r²SCAN", "program": "our DFT code", "energy_above_hull_meV_per_atom": 0, "magnetic_order": "none"}, "notes_on_the_results": {"notes": ["Within 1.5 eV of the Fermi level the density of states, per eV and atom and averaged over about 0.1 eV, is highest (1.34) at the upper end of that range. Within 1.5 eV of the Fermi level it is lowest (0.19) at −0.60 eV."]}, "run_times": {"this_property": ["Our DFT code, r²SCAN single point with density of states (8 atoms, 240 k-points, 1,620-point k-mesh for the density of states): 40 s on 16 vCPUs (AMD EPYC)."]}}